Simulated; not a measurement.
{"formula": "TiV2C2", "space_group": "R-3m", "property": "optical response and colour of a metal", "method": {"name": "r²SCAN", "program": "dft", "known_error": "In our tests on 21 metals, its reflectance near 633 nm missed the measured one by 4 percentage points in the median, but by 19 to 28 in copper, TiN and AuAl₂, and in an earlier test by 38 in VN."}, "notes": ["The spectrum is that of independent particles, without local fields or spin–orbit coupling. The free electrons' damping isn't calculated, but taken as 0.1 eV. The transitions between bands are smeared by 0.1 eV, and their lifetimes, which would smooth peaks and dips, are left out.", "A reflectance is a flat surface's at normal incidence, and the colour is that of its mirror reflection in daylight. They and ε are means over polarisations. The film is free-standing and has that mean ε, and the sunlight is AM1.5G. The sphere is far smaller than the wavelength, and a value for a range is a mean over photon energy.", "The lowest plasmon is taken as the first energy at which ε₁ rises through zero with an ε₂ under 2, or under 5 if that zero is sharp. The strongest peak of energy loss can lie far higher. Over 8 eV ε₁ often grazes zero, so the plasmon can be many eV wide, and another zero could have counted. Its energy hasn't been tested against measurement."], "values": {"unscreened_plasma_energy_of_free_electrons_eV": 3.26, "least_unscreened_plasma_energy_over_polarisations_eV": 3.04, "polarisation_of_plasmon_and_onset": "none, as they are those of the mean ε", "lowest_plasmon_eV": 12.41, "interband_onset_eV": null, "reflectance_percent": {"450 nm": 55, "550 nm": 52, "633 nm": 54, "650 nm": 55}, "permittivity_at_633_nm": {"ε1": 1.5, "ε2": 22}, "interband_ε2": {"0.5 eV": 56, "0.75 eV": 49, "1 eV": 38, "1.25 eV": 33, "1.5 eV": 32, "2 eV": 21, "3 eV": 16, "5 eV": 9.8}, "colour_CIELAB": {"L*": 77, "a*": 2, "b*": -2, "C*": 3}, "sunlight_absorbed_by_an_opaque_piece_percent": 43, "daylight_through_a_10_nm_film_percent": 21, "width_of_hyperbolic_range_eV": 0.0, "absorption_of_a_small_sphere_in_water_um2_per_um3": {"400 to 700 nm": 13, "700 to 1350 nm": 4.1}, "mean_interband_ε2_from_800_to_2500_nm": 41}, "structure": {"cell": {"a": 2.957, "c": 20.929}, "sites": [["Ti", "3a", 0, 0, 0], ["V", "6c", 0, 0, 0.2199], ["C", "6c", 0, 0, 0.3965]], "relaxed_in": "r²SCAN", "starting_structure": "a calculated one from the Alexandria database"}, "ground_state": {"method": "r²SCAN", "program": "dft", "energy_above_hull_meV_per_atom": 8, "magnetic_order": "none"}, "notes_on_the_results": {"notes": ["The free electrons' plasma energy is 3.26 eV (3.4 across c and 3.0 along c). The mean ε₁ first rises through zero at 0.44 eV, but with an ε₂ of 68 that is too damped to count as a plasmon. The lowest zero that is sharp, or has little loss, is the plasmon at 12.41 eV.", "The mean ε₂ of the transitions between bands is already over 1 at 0.3 eV, the lowest energy that is looked at, so no onset is given. A clear window, in which it stays under 1 just above the plasmon, is looked for only where the plasmon lies under 5 eV.", "At 633 nm, by axis, ε is −0.23 + 21i across c and 5.0 + 25i along c.", "The absorption of a small sphere of it in water has no strong, clear peak between 0.5 and 5 eV, but rises to 54 μm² per μm³ by 5 eV. The sphere's plasmon needs ε₁ near −3.5 and a small ε₂.", "From 3.09 eV to 3.46 eV, ε₁ is negative for one polarisation and positive for another, and that is the widest of several such stretches. But to count as hyperbolic it has to be larger in size than ε₂ in both, and no such range is 0.05 eV wide. Within that stretch it comes nearest at 3.25 eV, where ε is 1.8 + 13i across c and −1.8 + 14i along c."]}, "run_times": {"this_property": ["r²SCAN single point with independent-particle optics (5 atoms, 1,350 k-points, 34 empty bands): 5.3 min on 4 vCPUs (AMD EPYC)."]}}